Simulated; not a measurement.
{"formula": "VWFe", "space_group": "P4/nmm", "property": "orbital make-up of the electronic states", "method": {"name": "r²SCAN, with Löwdin's projections of the states", "program": "our DFT code", "known_error": "In our tests on 61 crystals, our DFT code and VASP agreed within 0.05 eV on a centre and 1 point on a share nine times in ten, but another choice of orbitals often changes a share by 10 to 60% of itself, and typically moves a centre by 0.1 eV, or by 0.3 for an early metal's d and 0.7 for a metal's p."}, "notes": ["Our DFT code projects the states on free atoms' orbitals, made orthogonal by Löwdin's method, and our own script averages over energy, so counts and shares are approximate.", "A shell's centre is the mean energy of the middle 80% of its filled states, over all its element's atoms, and its marks are the means around their 10% and 90% points. Its count includes its share of the bonds, so a formally empty shell has one too.", "Energies are from the Fermi level, and states are counted down to −12 eV, or −17 for V 3d and W 5d. A shell may have gaps between its marks, so its centre is a mean and needn't be a level. Weight in a distant band can pull a mark far out, and the centre too.", "Densities of states are of both spins, and are converged to about 5%, except beside narrow peaks and in dips. Those at the Fermi level are averaged over about 0.1 eV, so beside a steep edge they take in its tail.", "The rest of the states lies in shells that aren't named, such as most elements' outer s, or in no orbital, as between the atoms. Most metals' empty p shells aren't projected on, so their neighbours' counts and shares take in part of that weight.", "These states are calculated without spin–orbit coupling, which would split W 5d.", "The remaining notes are on the crystal's structure and ground state.", "r²SCAN puts the magnetic metals Cr, Fe and Co too low in energy beside many of their compounds, so one that has been made can seem unstable, most of all where that element is among its competing phases.", "r²SCAN can give a metal moments that are too large, or that the real one lacks, and can choose the wrong order."], "values": {"filled_shells": {"V 3d": {"electrons_per_atom": 3.9, "centre_eV": -1.94, "lower_mark_eV": -4.1, "upper_mark_eV": -0.6}, "W 5d": {"electrons_per_atom": 5.0, "centre_eV": -2.71, "lower_mark_eV": -4.8, "upper_mark_eV": -0.9}, "Fe 3d": {"electrons_per_atom": 6.7, "centre_eV": -2.63, "lower_mark_eV": -4.3, "upper_mark_eV": -0.9}}, "states_at_the_fermi_level_per_eV_per_atom": 0.44, "mean_states_per_eV_per_atom_in_ranges_from_the_fermi_level": {"−1.5 to 0 eV": 1.07, "−0.3 to 0 eV": 0.54, "0 to 0.3 eV": 0.43, "0 to 1.5 eV": 0.76}, "shares_at_the_fermi_level_percent": {"V 3d": 31, "Fe 3d": 22, "W 5d": 21, "the rest": 26}, "states_at_the_fermi_level_per_eV_per_atom_of_its_element": {"V 3d": 0.41, "W 5d": 0.27, "Fe 3d": 0.29}}, "structure": {"origin_choice": 2, "cell": {"a": 3.047, "c": 8.905}, "sites": [["V", "2c", 0.25, 0.25, 0.2345], ["W", "2c", 0.25, 0.25, 0.5907], ["Fe", "2c", 0.25, 0.25, 0.9218]], "relaxed_in": "r²SCAN", "starting_structure": "a calculated one from the Alexandria database"}, "ground_state": {"method": "r²SCAN", "program": "our DFT code", "energy_above_hull_meV_per_atom": 54, "magnetic_order": "ferrimagnetic"}, "notes_on_the_results": {"notes": ["Within 1.5 eV of the Fermi level the density of states, per eV and atom and averaged over about 0.1 eV, is highest (1.48) at −1.45 eV. Within 1.5 eV of the Fermi level it is lowest (0.42) at +0.30 eV."]}, "run_times": {"this_property": ["Our DFT code, r²SCAN single point with density of states (6 atoms, 576 k-points, 3,872-point k-mesh for the density of states, spin-polarised): 17 s on 16 vCPUs (AMD EPYC)."]}}